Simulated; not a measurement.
{"formula": "CaCo2N2", "space_group": "I4/mcm", "property": "magnetic ground state among collinear orders", "method": {"name": "r²SCAN", "program": "dft", "known_error": "On metals of V to Ni other than oxides and halides in our tests, it told rightly whether a magnet has a net moment or is an antiferromagnet in 82 of 96, made strong magnets' net moments 14% too large on average, and gave moments to 13 of 22 that have no magnetic order. Its competing phases and elements may have used any of our builds. Put on one zero, their energies agreed within 0.13 meV per atom in nine of ten, but about one magnetic run in fifty ended in another state."}, "notes": ["r²SCAN puts the magnetic metals Cr, Fe and Co too low in energy beside many of their compounds, so this crystal's energy above the hull may be too high."], "caution": "Some of these results are doubtful; see the notes after them.", "structure": {"cell": {"a": 5.97, "c": 7.693}, "sites": [["Ca", "4a", 0, 0, 0.25], ["Co", "8h", 0.1331, 0.6331, 0], ["N", "8h", 0.3362, 0.8362, 0]], "relaxed_in": "r²SCAN", "starting_structure": "a calculated one from the Open Quantum Materials Database"}, "values": {"magnetic_order": "none", "kind_of_order_is_decided_in_this_method": true, "net_moment_μB_per_formula_unit": 0.0}, "ground_state": {"method": "r²SCAN", "program": "dft", "energy_above_hull_meV_per_atom": 129}, "notes_on_the_results": {"notes": ["No lower state came from starting with parallel or opposed spins.", "The ground state's bands, in r²SCAN, touch or overlap only slightly, and that functional can close a real gap."]}}